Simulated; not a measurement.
{"formula": "CaCr2P2", "space_group": "I4/mmm", "property": "plasma frequency and Fermi velocity", "method": {"name": "r²SCAN", "program": "The DFT code and BoltzTraP2 26.3.1", "known_error": "In our tests on 28 metals, its plasma frequencies missed the measured ones by 13% in the median and were mostly too high, most of all in the magnets Fe and FeSn, at 1.7 and 2.6 times the measured."}, "notes": ["BoltzTraP2 interpolated the bands from 300 irreducible k-points. The sums over the Fermi surface are at 300 K, without spin–orbit coupling. The plasma frequency is Drude's, unscreened. All electrons are taken to have one mean free path λ, which isn't calculated. Correlations that make electrons heavier are left out.", "These are the figures of the magnetic order that is given, and can change much with that order.", "The remaining notes are on the crystal's structure and ground state.", "r²SCAN can give a metal moments that are too large, or that the real one lacks, and can choose the wrong order.", "r²SCAN's large moments on Cr made several metals' volumes over 5% too large in our tests."], "values": {"plasma_frequency_eV": 3.37, "rms_fermi_velocity_1e5_m_per_s": 4.16, "resistivity_times_mean_free_path_1e-16_ohm_m2": 18.4, "lowest_plasma_frequency_eV": 1.97, "highest_plasma_frequency_eV": 3.88, "resistivity_times_mean_free_path_along_best_axis_1e-16_ohm_m2": 13.8, "resistivity_times_mean_free_path_along_worst_axis_1e-16_ohm_m2": 57.2}, "structure": {"cell": {"a": 3.897, "c": 11.399}, "sites": [["Ca", "2a", 0, 0, 0], ["Cr", "4d", 0, 0.5, 0.25], ["P", "4e", 0, 0, 0.3692]], "relaxed_in": "r²SCAN", "starting_structure": "a calculated one, made by putting other elements into a structure from the Materials Project or the Crystallography Open Database and relaxing it with the learned potential PET-OMat"}, "ground_state": {"method": "r²SCAN", "program": "dft", "energy_above_hull_meV_per_atom": 0, "magnetic_order": "antiferromagnetic"}, "notes_on_the_results": {"notes": ["The plasma frequency is 3.88 eV in the ab plane and 1.97 along c, with a root mean square of 3.37. On their own k-mesh, these sums have 0.43 states per eV and atom at the Fermi level.", "The resistivity times λ is 13.8 × 10⁻¹⁶ Ω m² in the ab plane and 57.2 along c, with a harmonic mean of 18.4."]}, "run_times": {"this_property": ["r²SCAN single point with band energies, 5 runs (10 atoms, 784 k-points, spin-polarised): from 12 s (bands at 56 k-points) to 33 s (bands at 300 k-points) on 16 vCPUs (AMD EPYC), summing to 2.0 min.", "BoltzTraP2, band interpolation and Boltzmann transport, 3 runs (10 atoms, 12 bands): from 5 s (56 irreducible k-points) to 5 s (300 irreducible k-points) on 4 vCPUs (AMD EPYC), summing to 15 s.", "Together these used 34 vCPU-minutes."]}}